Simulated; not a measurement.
{"formula": "SrMnCl5", "space_group": "C2/c", "property": "refractive index and optical absorption", "method": {"name": "r²SCAN+U+rVV10 by independent particles, moved to HSE06's gap, without excitons, local fields, phonons or spin–orbit coupling", "program": "dft", "known_error": "We have no test on magnets, and in our tests on 54 other crystals with direct gaps over 1.2 eV, it missed the refractive index measured below the gap by 3% on average."}, "notes": ["In a magnet one shift for all transitions is crude, and those within an ion's own shell, which colour many such crystals, are missing.", "The onsets share the error of HSE06's gap. In our tests on 44 magnetic insulators of 3d metals, HSE06 missed the measured gap, mostly an edge of absorption, by 0.7 eV on average, and was usually too wide.", "The remaining notes are on the crystal's structure and ground state.", "In our tests on five chlorides and bromides, the gap in r²SCAN with a U was up to 1.5 eV too narrow.", "r²SCAN+U+rVV10 can choose the wrong magnetic order, or give one to a crystal that really has none."], "structure": {"cell": {"a": 8.827, "b": 9.382, "c": 9.551, "beta": 109.96}, "sites": [["Sr", "4e", 0, 0.0708, 0.25], ["Mn", "4c", 0.25, 0.25, 0], ["Cl", "4e", 0, 0.7669, 0.25], ["Cl", "8f", 0.0814, 0.3279, 0.1177], ["Cl", "8f", 0.2096, 0.0142, 0.0564]], "relaxed_in": "r²SCAN+U+rVV10 (U = 1.7 eV on Mn)", "starting_structure": "a calculated one from the Alexandria database"}, "values": {"refractive_index_at_long_wavelengths": 1.88, "electronic_permittivity": 3.52, "refractive_index_at_589_nm": 2.0, "refractive_index_at_589_nm_by_polarisation": {"at 55° from c": 1.81, "along b": 2.01, "at 35° from a": 2.15}, "birefringence_at_long_wavelengths": 0.231, "birefringence_at_589_nm": 0.347, "abbe_number": null, "onset_of_direct_absorption_at_1_per_μm_eV": 2.42, "onset_above_band_gap_eV": 0.07, "onset_of_direct_absorption_at_10_per_μm_eV": 2.94, "direct_absorption_at_589_nm_per_μm": 0, "efficiency_of_an_ideal_solar_cell_0.5_μm_thick_by_direct_absorption_percent": 13.1}, "ground_state": {"method": "r²SCAN+U+rVV10", "program": "dft", "energy_above_hull_meV_per_atom": 50, "magnetic_order": "antiferromagnetic"}, "notes_on_the_results": {"notes": ["Every transition is moved up by 1.05 eV, which makes the least direct gap 2.38 eV, as in HSE06. The band gap in HSE06 is 2.36 eV, and without phonons nothing is absorbed between the two.", "The transition across r²SCAN+U+rVV10's least direct gap is weak: its Kane energy 2|p|²/m is 0.02 eV, as a mean over polarisations. The first transition at that point whose mean Kane energy is 1 eV or more lies 2.96 eV higher.", "Some polarisation reaches 1 per μm at 2.39 eV, and at 2.48 eV all of them do, a spread of 0.10 eV. The first polarisation lies at 22° from c and the last along b, 90° apart.", "Up to 9 eV, the mean ε₂, smoothed by 0.1 eV, has peaks of 1.8 at 3.1 eV, 1.7 at 4.8 eV and 3.8 at 5.4 eV.", "The mean index rises by 0.1632 from 656 to 486 nm, for an Abbe number of 6.1, which doesn't count, since the crystal absorbs at or near those wavelengths.", "Sunlight (AM1.5G) offers 8.1 mA/cm² above the band gap of 2.36 eV, of which a film 500 nm thick on a mirror, with no reflection at its front, absorbs 7.0. With only the radiative loss of a perfect absorber with that gap, a film's efficiency would be 13.1%."]}, "run_times": {"this_property": ["HSE06 single point with band energies (28 atoms, 12 k-points, bands at 8 k-points, spin-polarised): 85 s on 32 vCPUs (Intel Xeon).", "r²SCAN+U+rVV10 single point with independent-particle optics (28 atoms, 48 k-points, 293 bands, k·p interpolation between the k-points, spin-polarised): 4.3 min on 16 vCPUs (Intel Xeon).", "r²SCAN+U+rVV10 single point with independent-particle optics (28 atoms, 48 k-points, 1 k-point for the optics, 83 empty bands, spin-polarised): 79 s on 16 vCPUs (Intel Xeon).", "Together these used 2.3 vCPU-hours."]}}